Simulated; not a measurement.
{"formula": "Ag4Al3", "space_group": "Cm", "property": "relaxed structure and formation energy", "method": {"name": "r²SCAN", "program": "dft", "known_error": "On alloys and other crystals with few anions or none in our tests, it missed measured formation enthalpies by 0.05 eV per atom and volumes by 1.5% on average. Its competing phases and elements may have used any of our builds. Put on one zero, their energies agreed within 0.13 meV per atom in nine of ten, but about one magnetic run in fifty ended in another state."}, "notes": ["A learned potential took the relaxation's first steps, and DFT finished it. No distortion of lower symmetry was looked for, except any that an order of spins or orbitals brings, so the crystal may be unstable against one.", "The hull is built from a list of measured and predicted phases of these elements, in the same method. Most of those were relaxed by a learned potential and then loosely by DFT, which in a few left the potential's cell as it was.", "In our tests the cohesive energies of 22 transition metals missed by 0.4 eV per atom on average, and a compound carries its elements' errors in proportion.", "The states at the Fermi level are averaged over about 0.1 eV.", "A label such as Ag1 counts that element's sites, in the structure's order.", "The formation energy is relative to fcc Ag and fcc Al."], "structure": {"cell": {"a": 12.12, "b": 2.96, "c": 6.906, "beta": 111.66}, "sites": [["Ag", "2a", 0, 0, 0], ["Ag", "2a", 0.1346, 0, 0.4365], ["Ag", "2a", 0.2803, 0, 0.8565], ["Ag", "2a", 0.7228, 0, 0.16], ["Al", "2a", 0.4267, 0, 0.2894], ["Al", "2a", 0.5686, 0, 0.7231], ["Al", "2a", 0.8534, 0, 0.5785]], "relaxed_in": "r²SCAN", "before_relaxation": {"source": "a calculated one from the Alexandria database", "space_group": "P1", "cell": {"a": 2.98, "b": 6.297, "c": 7.069, "alpha": 112.13, "beta": 92.17, "gamma": 101.48}, "sites": [["Ag", "1a", 0, 0, 0], ["Ag", "1a", 0.0957, 0.2846, 0.4235], ["Ag", "1a", 0.2663, 0.5564, 0.86], ["Ag", "1a", 0.5298, 0.1068, 0.6945], ["Al", "1a", 0.4199, 0.8498, 0.2762], ["Al", "1a", 0.7096, 0.4231, 0.1358], ["Al", "1a", 0.8234, 0.6994, 0.5689]]}}, "values": {"formation_energy_eV_per_atom": -0.02, "energy_above_hull_meV_per_atom": 29, "cohesive_energy_eV_per_atom": 3.2, "band_gap_eV": 0.0, "states_at_fermi_level_per_eV_per_atom": 0.32, "unenhanced_sommerfeld_coefficient_mJ_per_K2_per_mol_of_atoms": 0.76, "density_g_per_cm3": 7.39, "volume_Å3_per_atom": 16.45, "magnetic_order": "none", "dimensions_of_bonding": 3, "is_polar": true, "nearest_neighbours_Å": {"Ag–Al": 2.73, "Ag–Ag": 2.78}, "neighbours": {"Ag1": "5 Al (2 at 2.78, 1 at 2.80 and 2 at 2.88 Å) and 7 Ag at 2.85 to 2.96 Å [cuboctahedron]", "Ag2": "6 Al (2 at 2.77, 2 at 2.81 and 2 at 2.87 Å) and 6 Ag at 2.78 to 2.96 Å [cuboctahedron]", "Ag3": "7 Ag at 2.78 to 2.96 Å and 5 Al (4 at 2.81 and 1 at 2.86 Å) [cuboctahedron]", "Ag4": "4 Al (2 at 2.73, 1 at 2.74 and 1 at 2.90 Å) and 8 Ag at 2.85 to 2.96 Å [cuboctahedron]", "Al1 and Al2": "7 Ag at 2.73 to 2.90 Å and 5 Al at 2.84 to 2.96 Å [cuboctahedron]", "Al3": "6 Ag at 2.74 to 2.87 Å and 6 Al (2 at 2.84, 2 at 2.88 and 2 at 2.96 Å) [cuboctahedron]"}, "lowest_mixture_of_other_formulas": [{"formula": "AgAl", "space_group": "Pmmn", "share_of_atoms": 0.714, "formation_energy_eV_per_atom": -0.043, "structure_is_from": "Alexandria"}, {"formula": "Ag3Al", "space_group": "R3", "share_of_atoms": 0.286, "formation_energy_eV_per_atom": -0.064, "structure_is_from": "the Materials Project"}], "energy_above_that_mixture_meV_per_atom": 29}, "notes_on_the_results": {"notes": ["The crystal's relaxation began in space group P1 with 7 atoms in the primitive cell, and ended within 0.03 Å of the higher symmetry of space group Cm.", "Another structure of this formula, one from Alexandria in space group Immm, lies 16 meV per atom below the crystal. That structure has a formation energy of −0.037 eV per atom and 16.3 Å³ per atom, and is listed with 7 atoms in its primitive cell. On its own mesh of k-points, that structure's gap is zero in r²SCAN.", "No lower state came from starting with parallel spins."]}, "run_times": {"relaxation_and_ground_state": ["The learned potential PET-MAD, first guess at the structure, which DFT may not use (7 atoms): 14 s on 4 vCPUs (Intel Xeon).", "r²SCAN single point, 2 runs (7 atoms): 23 s (96 k-points, spin-polarised) and 29 s (336 k-points, light settings) on 4 vCPUs (Intel Xeon).", "r²SCAN single point, 2 runs (7 atoms, 336 k-points, spin-polarised, light settings): 6 to 11 s each on 16 vCPUs.", "r²SCAN relaxation, 3 runs (7 atoms): from 18 s (390 k-points, 7 steps) to 34 s (864 k-points, 7 steps) on 16 vCPUs (Intel Xeon), summing to 74 s.", "r²SCAN single point with band energies (7 atoms, 420 k-points, bands at 1,017 k-points): 24 s on 16 vCPUs (Intel Xeon).", "Together these used 35 vCPU-minutes."]}}